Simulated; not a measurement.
{"formula": "Ba3CaRu2O9", "space_group": "P-3m1", "property": "vacancy", "of": {"defect": "Ru vacancy", "charge": 0}, "method": {"name": "r²SCAN supercell, relaxed in a fixed cell", "program": "dft", "known_error": "In 25 pure metals the vacancy's energy was 0.3 eV from the measured one on average and up to 1.1 eV off, and five vacancies other than O's in compounds with a gap were 0.2 to 1.1 eV too low; no alloy or metallic compound was checked, and of magnetic compounds only two oxides, whose O vacancies were 0.3 and 0.9 eV too high."}, "notes": ["It is in an antiferromagnetic supercell of 90 atoms that repeats every 10.1 Å.", "In the compound the chemical potential of Ru is at most its element's, and wherever it is lower, the vacancy costs less by as much.", "Only the neutral defect was calculated, though in a crystal with a gap a charged one may cost less.", "The remaining notes are on the crystal's structure and ground state.", "r²SCAN can choose the wrong magnetic order, or give one to a crystal that really has none."], "caution": "Some of these results are doubtful; see the notes after them.", "structure": {"cell": {"a": 5.814, "c": 7.162}, "sites": [["Ba", "1a", 0, 0, 0], ["Ba", "2d", "1/3", "2/3", 0.3287], ["Ca", "1b", 0, 0, 0.5], ["Ru", "2d", "1/3", "2/3", 0.838], ["O", "3e", 0.5, 0, 0], ["O", "6i", 0.1794, 0.8206, 0.687]], "relaxed_in": "r²SCAN", "starting_structure": "a calculated one from the Materials Project"}, "values": {"formation_energy_with_its_atom_put_in_its_element_eV": 7.33, "the_same_with_no_atom_moved_eV": 11.35, "element_as": "hcp Ru (space group P6_3/mmc)", "change_of_net_moment_muB": 2.0}, "ground_state": {"method": "r²SCAN", "program": "dft", "energy_above_hull_meV_per_atom": 0, "magnetic_order": "antiferromagnetic"}, "notes_on_the_results": {"notes": ["Relaxing moves the nearest atoms: 6 O by between 0.85 Å inwards and 0.23 Å outwards. That counts only the distance from the site, and the whole move is up to 1.43 Å. The distances that shorten by 0.4 Å or more, to under 3.6 Å, are 2 O–O from 2.69 to 1.44 Å, 1 Ba–O from 4.91 to 3.49 Å and 1 O–O from 3.93 to 3.00 Å.", "The crystal's gap in r²SCAN is 1.25 eV, and the vacancy leaves 1.0 empty states about 0.2 eV above the valence band. Its filled levels lie up to about 0.2 eV above the valence band.", "Many real oxides, nitrides and halides trap a hole on one or two anions beside a cation's vacancy, and a functional without exact exchange tends to spread it. So such a vacancy's empty levels may lie much deeper in the gap, and nothing here shows that it is a shallow acceptor.", "A learned potential (PET-OMat) gave DFT its first guess. It also pushed the atoms around this vacancy to look for other minima, and the lowest that it reached in that way led DFT to a higher form. Eight further starting structures for DFT had a new bond or two between the vacancy's anions, or one anion moved into the empty site. One of the second kind gave the lowest form. Also relaxed: the same site from a pushed guess, 0.85 eV higher (its largest move is O's 0.76 Å and its shortest new contact is O–O at 1.33 Å); the same site from a starting structure with bonded anions, 0.89 eV higher (its largest move is O's 1.47 Å and its shortest new contact is O–O at 1.37 Å); the same site from a starting structure with an anion in the empty site, 1.43 eV higher (its largest move is O's 2.03 Å and its shortest new contact is O–O at 1.41 Å); the same site from a starting structure with bonded anions, 1.96 eV higher; the same site from its first guess, 2.05 eV higher; the same site from a starting structure with bonded anions, 2.27 eV higher; the same site from a starting structure with bonded anions, 2.34 eV higher; the same site from a starting structure with bonded anions, 4.01 eV higher.", "The remaining notes are on the crystal's structure and ground state.", "Without a U, the gap in r²SCAN of a compound with moments on an open d shell can be several times too narrow.", "The ground state leaves out spin–orbit coupling, which is strong on Ru, and can change or remove the moments, and with them the order and any gap."]}, "run_times": {"this_property": ["The learned potential PET-OMat, relaxations of a supercell with a vacancy (89 atoms, 1 defect position): 72 s on 16 vCPUs (AMD EPYC).", "r²SCAN relaxation in a fixed cell, 11 runs (2×2×2 k-mesh, spin-polarised): from 93 s (90 atoms, 5 steps) to 8.3 min (89 atoms, 19 steps) on 16 vCPUs (Intel Xeon), summing to 50 min.", "r²SCAN single point, 7 runs (89 atoms, spin-polarised): from 43 s (2×2×2 k-mesh) to 2.5 min (18 k-points) on 16 vCPUs (Intel Xeon), summing to 10 min.", "r²SCAN single point, 2 runs (15 atoms, spin-polarised): 29 s (48 k-points) and 45 s (108 k-points) on 4 vCPUs (Intel Xeon).", "Together these used 17 vCPU-hours.", "Its runs, timed or not, include those on the perfect crystal, but not any shared ones behind its element's energy."]}}